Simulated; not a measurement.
{"formula": "Ba2NiWO6", "space_group": "Fm-3m", "property": "sound speeds, the Debye temperature, and rough estimates of the thermal conductivity", "method": {"name": "Christoffel's equation for sound, starting from the crystal as relaxed in PBE", "program": "dft", "run_in": "PBE", "by_quantity": ["Debye temperature, longitudinal speed of sound, transverse speed of sound: PBE, from the elastic constants"], "in_general": "The elastic constants, from strained cells in the ground state's own method, give the speeds and the Debye temperature. Cahill's model gives the conductivity of a glass, and Slack's formula a rough one for the crystal, with no scattering calculated and the anharmonicity guessed from Poisson's ratio. In our test on 51 measured crystals, with r²SCAN's elastic constants, Slack's was typically off by a factor of 2.6, either way. The ground state's own program gives the stresses. Our own scripts fit the elastic constants to them, and apply the published formulas."}, "values": {"longitudinal_sound_speed_of_a_polycrystal_in_km/s": 5.3, "shear_sound_speed_of_a_polycrystal_in_km/s": 2.91, "Debye_mean_of_the_sound_speeds_in_km/s": 3.23, "highest_sound_speed_in_any_direction_in_km/s": 5.56, "lowest_sound_speed_in_any_direction_in_km/s": 2.47, "acoustic_impedance_of_a_polycrystal_in_MRayl": 40.2, "Debye_temperature_from_the_elastic_constants_in_K": 404, "least_lattice_thermal_conductivity_at_300_K_by_Cahill's_model_in_W/(m_K)": 0.97, "lattice_thermal_conductivity_at_300_K_by_Slack's_formula_in_W/(m_K)": 7.7}, "structure": {"cell": {"a": 8.128}, "sites": [["Ba", "8c", 0.25, 0.25, 0.25], ["Ni", "4a", 0, 0, 0], ["W", "4b", 0.5, 0.5, 0.5], ["O", "24e", 0.2609, 0, 0]], "relaxed_in": "PBE", "starting_structure": "a measured one from the Crystallography Open Database"}, "notes_on_the_results": {"notes": ["Sound, from the elastic constants by the DFT code's PBE: in a polycrystal 5.30 km/s lengthwise and 2.91 in shear, from a bulk modulus of 128 GPa, a shear modulus of 64.3 GPa and a density of 7.58 g/cm³. Its acoustic impedance is 40.2 MRayl.", "The three waves' speeds in km/s are 5.00, 3.25 and 3.25 along a. Over all directions they range from 2.47 to 5.56.", "Debye temperature: 404 K, from a mean speed of 3.23 km/s, which is over the single crystal's directions and weights the slowest waves most.", "Cahill's model gives 0.97 W/(m K) at 300 K for the conductivity that its lattice would have as a glass, which is roughly the least that it could have.", "Slack's formula gives 7.7 W/(m K) at 300 K, for 10 atoms in the primitive cell and a Grüneisen parameter of 1.68, which is only guessed from Poisson's ratio, 0.28. No scattering of phonons was calculated."]}, "run_times": {"this_calculation": ["PBE relaxation in a fixed cell for the elastic constants, 5 runs (20 atoms, 64 k-points, spin-polarised): from 9 s (3 steps) to 28 s (4 steps) on 16 vCPUs (AMD EPYC), summing to 79 s."]}}